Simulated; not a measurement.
{"formula": "Ba6PS4", "space_group": "Cmcm", "property": "band gap", "method": {"name": "HSE06, without phonons or spin–orbit coupling", "program": "dft", "known_error": "In our tests HSE06 left no gap in two magnets that are measured to have one of about 1 eV or more."}, "notes": ["The calculation keeps the crystal's symmetry, so it could miss a gap that needs orbitals or charges to order, or atoms to pair.", "The remaining notes are on the crystal's structure and ground state.", "r²SCAN+rVV10 can give a metal moments that are too large, or that the real one lacks, and can choose the wrong order."], "caution": "The crystal's structure or ground state is in some doubt; see the notes after the results.", "values": {"band_gap_eV": 0.0}, "structure": {"cell": {"a": 4.518, "b": 14.787, "c": 22.697}, "sites": [["Ba", "4a", 0, 0, 0], ["Ba", "4c", 0, 0.1835, 0.25], ["Ba", "8f", 0, 0.2751, 0.5852], ["Ba", "8f", 0, 0.4499, 0.1678], ["P", "4c", 0, 0.842, 0.25], ["S", "8f", 0, 0.091, 0.1253], ["S", "8f", 0, 0.3615, 0.0424]], "relaxed_in": "r²SCAN+rVV10", "starting_structure": "a calculated one from the Alexandria database"}, "ground_state": {"method": "r²SCAN+rVV10", "program": "dft", "energy_above_hull_meV_per_atom": 46, "band_gap_eV": 0.0, "magnetic_order": "ferromagnetic", "kind_of_order_is_decided_in_this_method": false}, "notes_on_the_results": {"notes": ["It isn't counted as a half-metal in HSE06: the minority spin has a gap of 1.62 eV, but the Fermi level lies at or beyond its upper edge.", "The remaining notes are on the crystal's structure and ground state.", "The magnetic order is undecided, since a rougher run with opposed spins, which are slight within the atomic spheres, ended near or below parallel spins and wasn't followed up.", "The ground state's Fermi level lies about 0.3 eV above a gap of about 1.0 eV, with 2 electrons between them for every 22 atoms."]}, "run_times": {"this_property": ["HSE06 single point with band energies (22 atoms, 15 k-points, bands at 9 k-points, spin-polarised): 56 s on 32 vCPUs (AMD EPYC)."]}}